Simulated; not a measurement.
{"material": "amorphous Zn₅₄Ge₃₀Sn₁₆ oxide", "nominal_atomic_percent": {"Ge": 12.2, "O": 59.35, "Sn": 6.5, "Zn": 21.95}, "how_its_cells_were_made": "The learned potential PET-MAD-S 1.6 cooled 6 melts of about 100 atoms (starting temperature 2800 to 3700 K) at 62 to 81 K/ps, with its pressure corrected to DFT's, to 45% of their starting temperature, and then to 300 K in a few ps. VASP, in r²SCAN+rVV10 without spin, then relaxed each glass's atoms and volume at 0 K. Springs kept the hot anions from pairing. So fast a quench leaves more disorder than a real glass has, and the composition may really crystallise or unmix.", "cell": "Number 5 of 6. One cell's values scatter about the glass's.", "atoms_in_the_cell": {"Ge": 12, "O": 60, "Sn": 7, "Zn": 22}, "structure": {"method": "A learned potential's quench, last relaxed in r²SCAN+rVV10 by our DFT code.", "cubic_cell_side_angstrom": 10.898, "positions_angstrom": {"Ge": [[9.21, 3.37, 2.15], [4.66, 6.05, 7.54], [7.6, 5.33, 8.36], [3.22, 6.06, 4.62], [8.43, 7.1, 10.67], [1.12, 1.94, 5.55], [4.4, 8.05, 9.52], [5.77, 0.24, 9.39], [0.37, 0.99, 8.97], [9.22, 8.71, 6.4], [10.59, 0.82, 1.11], [1.51, 8.25, 10.08]], "O": [[10.78, 7.4, 2.53], [6.6, 0.92, 10.77], [10.44, 0.17, 10.34], [1.22, 1.56, 1.36], [7.55, 8.3, 6.06], [0.11, 3.3, 5.87], [0.78, 4.84, 8.4], [0.53, 0.31, 5.47], [8.0, 2.73, 6.1], [10.77, 4.21, 2.25], [1.67, 6.54, 10.7], [7.3, 0.06, 2.94], [2.56, 10.15, 3.24], [6.16, 2.33, 2.71], [4.99, 9.68, 9.99], [3.88, 1.15, 1.27], [1.97, 2.31, 4.04], [5.46, 9.44, 4.98], [1.41, 8.55, 5.03], [5.03, 4.85, 1.36], [10.89, 8.07, 9.26], [4.31, 6.15, 9.31], [7.63, 7.99, 2.85], [1.4, 10.67, 8.3], [6.45, 5.07, 4.26], [5.28, 7.84, 7.96], [6.78, 4.23, 9.49], [1.46, 2.23, 9.47], [10.31, 10.47, 2.31], [9.42, 5.73, 4.46], [2.77, 8.35, 8.88], [7.84, 0.11, 5.43], [8.04, 4.6, 1.85], [8.75, 8.77, 0.16], [3.43, 3.79, 10.22], [5.53, 2.34, 5.37], [6.35, 5.55, 7.11], [4.17, 7.59, 0.42], [3.72, 7.4, 3.62], [8.97, 2.63, 3.71], [3.7, 4.42, 4.26], [9.74, 5.97, 0.03], [6.76, 10.77, 8.01], [3.66, 6.67, 6.21], [9.33, 2.06, 0.99], [4.11, 4.26, 7.48], [6.89, 6.72, 0.47], [8.1, 6.94, 8.94], [9.65, 8.94, 4.63], [1.65, 9.35, 0.48], [5.1, 9.65, 1.99], [9.94, 1.71, 8.09], [1.47, 5.72, 4.54], [2.44, 2.16, 6.74], [3.27, 10.02, 6.42], [9.44, 9.94, 7.59], [4.53, 1.41, 8.88], [2.2, 5.17, 1.84], [10.38, 7.4, 6.61], [9.06, 4.9, 7.58]], "Sn": [[7.34, 9.4, 4.26], [7.23, 1.72, 4.39], [3.51, 5.57, 0.33], [5.79, 0.64, 1.67], [10.87, 7.08, 4.59], [3.5, 9.11, 4.68], [0.39, 5.91, 1.28]], "Zn": [[10.44, 3.54, 7.81], [3.85, 3.1, 5.76], [1.3, 9.67, 6.67], [0.55, 10.1, 3.86], [8.39, 0.89, 7.15], [3.19, 0.59, 7.69], [3.29, 9.45, 1.39], [5.02, 3.35, 9.07], [9.39, 8.78, 2.03], [2.71, 2.1, 0.05], [9.31, 3.98, 5.27], [7.81, 6.03, 3.41], [10.65, 6.37, 8.27], [9.57, 9.51, 9.46], [6.51, 4.03, 5.85], [6.71, 4.72, 0.49], [2.59, 1.1, 2.7], [5.95, 8.03, 1.51], [2.33, 3.83, 8.47], [5.32, 4.08, 3.09], [6.0, 9.3, 6.91], [1.6, 4.04, 3.34]]}}, "density": {"method": "The volume that VASP's r²SCAN+rVV10 gave after the learned potential's quench.", "known_error": "It was 4% from the measured density (root mean square) in 45 oxide glasses and dense films.", "g_per_cm3": 5.26}, "thermal_conductivity": {"method": "Calculated by the harmonic theory of Allen and Feldman, in r²SCAN+rVV10 without spin, by our plane-wave PAW DFT code. That relaxed the cell's atoms again at its volume, to 0.003 eV/Å, and found its force constants by perturbation theory, at 500 eV and Γ. They were interpolated to 4×4×4 wavevectors, with the long-ranged forces of the Born charges. A mode's diffusivity sums its couplings to the others by the heat flux, and we gave that sum's delta function a Gaussian's standard deviation of 0.99 meV, which is four spacings of the lower half of the modes. The modes have Bose–Einstein statistics, and the structure is frozen at every temperature. Anharmonicity, the long free paths of sound waves, any electrons' heat and a film's interfaces are left out.", "known_error": "It usually reads low, and it failed its check on films. For about 55 bulk oxide glasses at room temperature, it gave a median 0.8 of the measured value, and 0.65 to 1.1 for eight in ten. About a quarter of those were measured as diffusivities, which we multiplied by our own heat capacities. For 19 oxide and nitride films the median was 0.8 too, but that range was 0.5 to 1.6, and it predicted the changes between one laboratory's films no better than assuming none. In–Zn and In–Ga–Zn oxides read 0.45 to 0.75, and no oxide of Hf or Zr could be checked. Other temperatures are nearly unchecked, and the cold values can be much lower still, as Si₃N₄'s was at 100 K.", "at_300_k_w_per_m_k": 0.707, "along_x_y_and_z_at_300_k_w_per_m_k": [0.719, 0.684, 0.719], "by_temperature_w_per_m_k": {"100 K": 0.427, "150 K": 0.545, "200 K": 0.621, "250 K": 0.672, "300 K": 0.707, "400 K": 0.752, "500 K": 0.776, "600 K": 0.791}}, "dielectric_response": {"method": "Perturbation theory in r²SCAN+rVV10 by our DFT code, on a shifted 2×2×2 mesh, with the ions' part from the harmonic modes at Γ. One soft mode can dominate that part in a cell.", "known_error": "These weren't themselves checked against measurements. In 356 oxide cells both constants were a median 2% above those of a method in VASP, whose static constant erred by about 25% against measured oxides. That one was 1.6 to 1.8 times too high for five of nine films with much La or Zr, and only 0.4 to 0.6 of the four highest measured constants, those of Nb₂O₅, SrTa₂O₆, LaLuO₃ and a bismuth borate.", "electronic_dielectric_constant": 3.69, "static_dielectric_constant": 12.4, "mean_born_charges_e": {"Ge": 3.33, "O": -1.91, "Sn": 3.9, "Zn": 2.16}}, "run_times": ["r²SCAN+rVV10 relaxation, perturbation theory with a field and Allen–Feldman sums in our DFT code (101 atoms): 577 s on 16 vCPUs (AMD EPYC)."]}